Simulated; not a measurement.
{"formula": "K7O2Cl3", "space_group": "I4/mmm", "property": "band gap", "method": {"name": "HSE06, without phonons or spin–orbit coupling, but for the values that name the coupling", "program": "dft", "known_error": "In our tests on 150 semiconductors to which it gave 1 to 4 eV, HSE06 missed the measured gap by 0.3 eV on average, and was up to about 1 eV too narrow in ionic ones."}, "structure": {"cell": {"a": 5.069, "c": 25.783}, "sites": [["K", "2a", 0, 0, 0], ["K", "4e", 0, 0, 0.1964], ["K", "8g", 0, 0.5, 0.0969], ["O", "4e", 0, 0, 0.0999], ["Cl", "2b", 0, 0, 0.5], ["Cl", "4e", 0, 0, 0.3176]], "relaxed_in": "r²SCAN+rVV10", "starting_structure": "a calculated one from the Alexandria database"}, "values": {"band_gap_eV": 2.22, "gap_type": "direct", "valence_top_at": "Γ", "conduction_bottom_at": "Γ", "least_direct_gap_eV": 2.22, "band_gap_with_spin_orbit_eV": 2.22}, "ground_state": {"method": "r²SCAN+rVV10", "program": "dft", "energy_above_hull_meV_per_atom": 36, "band_gap_eV": 1.27, "magnetic_order": "none"}, "notes_on_the_results": {"notes": ["Spin–orbit coupling doesn't change the gap in r²SCAN on this structure, and so is taken not to change HSE06's."]}, "run_times": {"this_property": ["HSE06 single point with band energies (12 atoms, 64 k-points, bands at 1 k-point): 30 s on 16 vCPUs (AMD EPYC).", "r²SCAN single point, 2 runs (12 atoms): 7 s (25 k-points) and 15 s (128 k-points) on 4 vCPUs (Intel Xeon).", "r²SCAN single point with band energies, 4 runs (12 atoms, 25 k-points): from 7 s (bands at 6 k-points) to 24 s (bands at 49 k-points) on 4 vCPUs (Intel Xeon), summing to 52 s.", "r²SCAN+SOC single point with band energies (12 atoms, 25 k-points, with a search for the band edges over many further k-points): 12 s on 16 vCPUs (Intel Xeon).", "Together these used 16 vCPU-minutes.", "Of these, the runs added for a study of the band edges with spin–orbit coupling (methods run: r²SCAN, r²SCAN+SOC) used 8.1 vCPU-minutes.", "A calculation may also rest on runs that weren't added for it."]}}